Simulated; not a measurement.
{"formula": "SiAs2", "space_group": "Pbam", "property": "point defect", "of": {"defect": "N on As's site", "site": ["As", "4g", 0.1671, 0.2942, 0]}, "method": {"name": "HSE06 supercell at one k-point, with the atoms held where r²SCAN+rVV10 left them after a search in PBEsol, and corrected for its size", "program": "VASP 6.6.1, with our DFT code for the band gap and the permittivities, and pydefect 0.10.1 for the correction", "known_error": "This sort of defect wasn't checked systematically, but donors' levels deeper than 0.1 eV were 0.3 eV from measured ones on average, and anion vacancies' 0.5 eV."}, "notes": ["Charges from +2 to −2 were calculated, in a supercell of 72 atoms whose images lie 10.2 Å apart. There, at one mean-value k-point, away from Γ, VASP relaxed 14 defect structures with PBEsol, and then, with r²SCAN+rVV10, the best at each charge that the defect held. A relaxation stops, often at its first step in the second functional, once it is predicted to gain under 4 meV more in the first or 8 meV in the second, and that gain is counted. One that runs out of steps may have up to 50 meV left. The size correction (after Kumagai and Oba) uses a static permittivity of 9.1 to 12.5 by axis. Of three sites it is on the one that is lowest at a charge of 0, by 0.01 and 1.38 eV in PBEsol. Its other charges were started only there, and on another site its levels may differ. Of the four sites that As has, only three were calculated.", "VASP then ran HSE06 on one of the defect's structures and on the perfect cell, with the atoms held. Those are the states that were stable in r²SCAN or might become so, and the hybrid hasn't tested any other charge. The valence-band top is the perfect cell's highest level, moved by r²SCAN's step from its k-point to the true top, and the gap of 1.5 eV is HSE06's by our DFT code.", "An electron that might trap itself beside it wasn't sought. Only the nearest neighbours are listed, so longer bonds may be left out.", "The remaining notes are on the crystal's structure and ground state.", "The gap in r²SCAN+rVV10 is typically 20 to 30% too narrow, by our tests."], "structure": {"cell": {"a": 10.171, "b": 15.047, "c": 3.65}, "sites": [["Si", "4g", 0.0918, 0.1462, 0], ["Si", "4h", 0.1897, 0.7641, 0.5], ["As", "4g", 0.1671, 0.2942, 0], ["As", "4g", 0.2277, 0.5449, 0], ["As", "4h", 0.0472, 0.8896, 0.5], ["As", "4h", 0.0983, 0.6141, 0.5]], "relaxed_in": "r²SCAN+rVV10", "starting_structure": "a calculated one from the Materials Project"}, "values": {"host_band_gap_eV": 1.5, "stable_charges": [0], "transition_levels": []}, "ground_state": {"method": "r²SCAN+rVV10", "program": "our DFT code", "energy_above_hull_meV_per_atom": 0, "magnetic_order": "none"}, "notes_on_the_results": {"notes": ["The defect is neutral at every Fermi level, with no level found in the gap. No positive state was found to be stable in the gap. No negative state was found to be stable in the gap.", "Counting from the valence-band top, the study from r²SCAN+rVV10's energies, in the same gap, has no level in the gap.", "At a charge of 0, it has 3 Si at 1.80 Å, where As had 3 Si at 2.37 Å, and lies 0.8 Å off the site."]}, "run_times": {"this_property": ["Our DFT code, r²SCAN single point (24 atoms, 20 k-points): 8 s on 16 vCPUs (AMD EPYC).", "Our DFT code, r²SCAN single point (24 atoms, 72 k-points): 31 s on 4 vCPUs (Intel Xeon 6975P-C).", "Our DFT code, r²SCAN single point with band energies, 4 runs (24 atoms): from 23 s (20 k-points, bands at 15 k-points) to 31 s (20 k-points, bands at 7 k-points) on 4 vCPUs, summing to 1.9 min.", "Our DFT code, HSE06 single point with band energies (24 atoms, 32 k-points, bands at 2 k-points): 4.0 min on 32 vCPUs (AMD EPYC).", "Our DFT code, r²SCAN DFPT Γ-point phonons, permittivity and Born charges with their ground state (24 atoms, 40 k-points, further k-points of its own for the field's response): 4.3 min on 16 vCPUs (AMD EPYC).", "pydefect, finite-size charge corrections, 11 runs: 2 to 3 s each on 4 vCPUs (AMD EPYC), summing to 30 s.", "Its runs, timed or not, include those on the perfect crystal, and the semilocal search for the defect's structures."]}}